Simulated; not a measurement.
{"formula": "Sr4V2O4(Se2O5)(SeO3)4", "space_group": "Fdd2", "property": "the band gap in the modified Becke–Johnson potential, a semilocal stand-in for a hybrid", "method": {"name": "the mBJ potential, starting from the crystal as relaxed in r²SCAN", "program": "VASP 6.6.1", "run_in": "mBJ", "in_general": "Tran and Blaha's potential (2009) is made for gaps. It is self-consistent on the ground state's structure and magnetic order, without spin–orbit coupling. In our tests against measured gaps, it erred by 0.2 eV without bias for 29 common s–p semiconductors, where r²SCAN was 0.55 too low. mBJ averaged 0.7 too low for wide-gap insulators, 0.4 for empty d shells and 1.3 for copper(I). Open d shells can be far off. VASP gives the potential and its levels, and our own scripts find the band edges.", "caveats": ["The authors of mBJ fitted its two parameters to the measured band gaps of 23 solids, and this crystal may have been among them."]}, "values": {"band_gap_in_mBJ_in_eV": 3.31, "excess_of_the_least_direct_gap_over_the_band_gap_in_mBJ_in_eV": 0}, "structure": {"cell": {"a": 12.15, "b": 25.342, "c": 12.896}, "sites": [["Sr", "16b", 0.1076, 0.2142, 0], ["Sr", "16b", 0.1209, 0.3775, 0.9769], ["V", "16b", 0.1072, 0.1303, 0.2554], ["Se", "16b", 0.0992, 0.0617, 0.9579], ["Se", "16b", 0.1082, 0.4497, 0.7235], ["Se", "16b", 0.1233, 0.0235, 0.507], ["O", "8a", 0, 0, 0.44], ["O", "16b", 0.0156, 0.4236, 0.5312], ["O", "16b", 0.0339, 0.4056, 0.7978], ["O", "16b", 0.0388, 0.2131, 0.5551], ["O", "16b", 0.0474, 0.0524, 0.8367], ["O", "16b", 0.0585, 0.165, 0.1596], ["O", "16b", 0.0696, 0.0504, 0.6146], ["O", "16b", 0.0703, 0.1546, 0.3978], ["O", "16b", 0.0768, 0.2166, 0.802], ["O", "16b", 0.0808, 0.3279, 0.46], ["O", "16b", 0.0871, 0.3706, 0.1891]], "relaxed_in": "r²SCAN", "starting_structure": "a measured one from the Crystallography Open Database"}, "notes_on_the_results": {"notes": ["Band gap in mBJ, by VASP, on the structure that r²SCAN gave: 3.31 eV, direct, at Γ.", "The potential's strength c, which follows from the cell's mean of |∇ρ|/ρ, is 1.43. Becke and Johnson's own potential has c = 1.", "Band gap in r²SCAN itself, by our DFT code in the ground state: 3.00 eV, direct, at Γ."]}, "run_times": {"this_calculation": ["VASP, mBJ ground state and band-edge search (66 atoms, 9 k-points): 85 min on 16 vCPUs (AMD EPYC)."]}}